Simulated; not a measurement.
{"defect": "N in place of O", "place": "1.4 Å from the electrode's outer plane at interface 1", "stack": "amorphous Al₂O₃ between W(110) electrodes", "series": ["N in place of O, in a stack of amorphous Al₂O₃ between W(110) electrodes, by its depth", "Impurities in place of O at interface 1, in a stack of amorphous Al₂O₃ between W(110) electrodes, by the element", "N in place of O at the interface, for amorphous Al₂O₃ between electrodes, by the electrode"], "model": "The clean cell has 245 atoms and an area of 114 Å², with sides of 10.4 and 11.0 Å. It repeats the electrode and the oxide with no vacuum, so it's a shorted capacitor with two interfaces, whose outer planes of metal are 18.2 Å apart. The electrode is 5 atomic planes of bcc W(110). It has r²SCAN's lattice. The oxide has its exact formula, with no further oxygen for the electrode. So thin a glass lies partly in layers along the electrodes. The learned potential PET-MAD melted the oxide and cooled it over 19 ps to its bulk's density, with springs that kept the electrode whole and the layers from mixing. r²SCAN took the lowest of 3 such stacks, tried 42 local disturbances on it (none of the last round lowered it by over 0.06 eV), and relaxed its atoms and period. It is one model, and a real interface has many structures. A barrier comes from a straight line through the oxide's inner potentials, extended towards the metal, though in a glass they can bend. ", "method": "Plane-wave PAW DFT, with waves that fade out about a cutoff of 510 eV and end at 561, a shifted 2×2×1 k-mesh and 0.2 eV of Gaussian smearing, extrapolated to none. The meta-GGA r²SCAN relaxed all the atoms. The screened hybrid HSE06, the meta-GGA LAK and the GGA PBEsol are single points on its structures. Each functional's last run had a search for lower electronic states, and a free spin unless a note says otherwise. A hybrid gives the oxide the widest gap of these, and is the least suited to the metal. The learned potential PET-MAD relaxed 15 starts at this site. r²SCAN relaxed 3 of the resulting forms. Before r²SCAN's lowest form was chosen, another learned potential relaxed 64 distortions of the best so far, and r²SCAN relaxed 1 of the new forms that it gave. The lattice is the clean stack's. Every formation energy includes r²SCAN's step to a 4×4×1 mesh, which is +0.00 eV. The oxide's band edges are its bulk's in the same functional, lined up by the potential at its inner atoms. A glass's lie in the tails of its bands. The cell is neutral, so any charge on the defect comes from the electrodes, whose Fermi level sets it. Every value is for this cell's 8.8 × 10¹³ defects per cm², with no correction to a lone defect. Inside the oxide that density favours smaller charges, lowers a positive defect's levels and raises a negative one's. No value has vibrations or temperature.", "known_errors": "Against 10 measured barriers for electrons, in stacks with stoichiometric interfaces, HSE06 was 1.34 eV off on average (42% of their size), mostly too low. That failed our check, as it did no better between like cases than predicting no change. Against 8 measured barriers for electrons, in stacks with oxidised interfaces, HSE06 was 0.80 eV off on average (25% of their size), mostly too low. That failed our check, as it did no better between like cases than predicting no change. A defect's shift of the barrier had the measured sign in 9 of 9 cases in HSE06, as a median over sites, though 7 of those medians were under 0.1 eV. No formation energy or size of a shift was checked. Where this model's barriers differ from a real gate's, a defect inside the oxide can take another charge there, and its energy differs by about its charge times that. In r²SCAN, doubling the cell's area (at one k-point) lowered the formation energies of charged defects inside the oxide by 0.07 to 0.21 eV in HfO₂ (four cases, averaging 3.5% of their mean size) and by 0.4 to 0.5 eV in SiO₂ (three, 23%). It moved two in amorphous Al₂O₃ by −0.1 and +0.7 eV, the second of which had rebuilt the small cell's glass, and two at an interface by up to 0.06 eV. A harder search, from other random starts, agreed within 0.02 eV in 22 of 23 sampled cases, and lowered one O vacancy in a glass by 1.4 eV (23%). Both used only PET-MAD. Further starts from another learned potential lowered 5 of 50 cases by over 0.1 eV, by a median of 0.4 eV (19%) and up to 4.8, and the method says whether this case had those. No search annealed, so a lower form can still be missed, above all in a glass.", "notes": ["In HSE06, LAK and r²SCAN the program warned that some Bader basins are unstable, as they can be in a metal, so those atoms' charges are less sure."], "conventions": "A formation energy exchanges atoms with N₂ molecules and O₂ molecules. Edges and peaks count from the Fermi level, and the near atoms' places from the defect, with z rising through the oxide from interface 1 to 2. The barrier runs from the Fermi level to the oxide's conduction edge. The bands' shift fades towards a far electrode because the two are shorted. The barrier's shift follows that of the bands back to the nearer interface, and a positive one raises the electrode's effective work function. A peak is one in the density of Kohn–Sham states on the oxide's atoms near the defect, between −5 and +2.8 eV, and isn't a charge transition level. An orbital of both spins that lay wholly on those atoms would count as two states.", "the_site_in_the_clean_stack_in_r²SCAN": [{"atom": "O99", "bonds_angstrom": ["Al 2.03", "W 2.13", "W 2.21", "W 2.33"], "bader_charge": -1.4}], "formation_energy_eV": {"HSE06": 2.01, "LAK": 2.18, "r²SCAN": 2.11, "PBEsol": 1.94}, "shift_of_that_barrier_eV": {"HSE06": 0.08, "LAK": 0.08, "r²SCAN": 0.07, "PBEsol": 0.07}, "agreement_of_the_functionals": {"formation_energy": "the same sign in all, with a spread of 0.24 eV, or 12% of its mean size", "shift_of_the_barrier": "the same sign in all, with a spread of 0.01 eV, or 13% of its mean size"}, "relaxed_structure": {"r²SCAN": {"bonds_angstrom": {"N246": {"Al218": 2.05, "W72": 2.07, "W79": 2.17, "W76": 2.17, "Al105": 2.34}}, "new_bonds_between_host_atoms_angstrom": {"W66–O118": 2.51}, "largest_move_of_a_host_atom_angstrom": {"within 5 Å": 0.25, "beyond": 0.05}, "near_atoms_angstrom": {"N246": [0.0, 0.0, 0.0], "Al218": [0.81, -0.68, 1.75], "W72": [-1.0, -1.36], "W79": [1.67, 0.38, -1.33], "W76": [-0.65, -1.63, -1.28], "Al105": [-2.0, -0.09], "O128": [-0.87, -1.04, 2.3], "O103": [1.46, -2.17, 1.01], "O118": [-2.26, -1.68, 0.09], "O101": [1.75, 0.76, 2.19], "O97": [-1.84, 1.62, 1.87], "O84": [2.42, 2.02, -0.17], "W80": [1.96, -2.24, -1.23], "Al170": [2.36, 2.24, 1.56], "W59": [0.53, -0.57, -3.54], "W77": [-3.36, -0.91, -1.42], "W75": [1.43, 3.27, -1.48]}}}, "other_minima_without_the_electronic_search": {"r²SCAN": [{"eV_higher": 0.36, "bonded_to": "three W and one Al"}, {"eV_higher": 0.68, "bonded_to": "three W and one Al"}]}, "electrons": {"HSE06": {"those_edges_as_the_layer_of_defects_shifts_them_eV": {"valence": -3.92, "conduction": 1.52}, "peaks_that_it_adds_in_that_gap": "none found", "bader_electrons_gained_by_the_electrode": -0.26, "bader_charges": {"N246": -1.77, "Al218": 2.57, "W72": 0.25, "W79": 0.57, "W76": 0.64, "Al105": 2.5}, "their_changes_from_the_clean_stack": {"Al218": -0.01, "W72": 0.09, "W79": 0.08, "W76": 0.1, "Al105": -0.02}, "spin_on_the_near_atoms_muB": 0.0, "shift_of_the_oxide's_bands_eV_by_distance_from_that_interface": {"4 Å": 0.05, "7 Å": 0.05, "9 Å": 0.04, "12 Å": 0.03, "14 Å": 0.01}}, "LAK": {"those_edges_as_the_layer_of_defects_shifts_them_eV": {"conduction": 1.25}, "peaks_that_it_adds_in_that_gap": "none found", "bader_electrons_gained_by_the_electrode": -0.31, "bader_charges": {"N246": -1.82, "Al218": 2.59, "W72": 0.24, "W79": 0.57, "W76": 0.64, "Al105": 2.52}, "their_changes_from_the_clean_stack": {"Al218": -0.01, "W72": 0.1, "W79": 0.1, "W76": 0.12, "Al105": -0.02}, "spin_on_the_near_atoms_muB": 0.0, "shift_of_the_oxide's_bands_eV_by_distance_from_that_interface": {"4 Å": 0.05, "7 Å": 0.05, "9 Å": 0.04, "12 Å": 0.03, "14 Å": 0.01}}, "r²SCAN": {"those_edges_as_the_layer_of_defects_shifts_them_eV": {"valence": -3.18, "conduction": 1.19}, "peaks_that_it_adds_in_that_gap": "none found", "bader_electrons_gained_by_the_electrode": -0.27, "bader_charges": {"N246": -1.75, "Al218": 2.58, "W72": 0.24, "W79": 0.55, "W76": 0.62, "Al105": 2.51}, "their_changes_from_the_clean_stack": {"Al218": -0.01, "W72": 0.09, "W79": 0.08, "W76": 0.1, "Al105": -0.02}, "spin_on_the_near_atoms_muB": 0.0, "shift_of_the_oxide's_bands_eV_by_distance_from_that_interface": {"4 Å": 0.05, "7 Å": 0.05, "9 Å": 0.04, "12 Å": 0.03, "14 Å": 0.01}}, "PBEsol": {"those_edges_as_the_layer_of_defects_shifts_them_eV": {"valence": -2.82, "conduction": 0.79}, "peaks_that_it_adds_in_that_gap": "none found", "bader_electrons_gained_by_the_electrode": -0.25, "bader_charges": {"N246": -1.67, "Al218": 2.53, "W72": 0.25, "W79": 0.54, "W76": 0.6, "Al105": 2.42}, "their_changes_from_the_clean_stack": {"Al218": -0.01, "W72": 0.08, "W79": 0.07, "W76": 0.08, "Al105": -0.03}, "spin_on_the_near_atoms_muB": 0.0, "shift_of_the_oxide's_bands_eV_by_distance_from_that_interface": {"4 Å": 0.05, "7 Å": 0.05, "9 Å": 0.04, "12 Å": 0.03, "14 Å": 0.01}}}, "run_times": ["search of the defect's forms with the learned potential PET-MAD (245 atoms): 135 s on 16 vCPUs (Intel Xeon).", "relaxation with r²SCAN, 5 runs (245 atoms): 70 to 997 s each on 16 vCPUs (AMD EPYC, Intel Xeon).", "single point with r²SCAN, 3 runs (245 atoms): 233 to 1,398 s each on 32 vCPUs (AMD EPYC).", "relaxations with a learned potential, and not DFT (245 atoms): 12 s on one shared H100.", "single point with r²SCAN (245 atoms): 14 s on one H100.", "single point with HSE06 (245 atoms): 130 s on one H200.", "single point with HSE06 (245 atoms): 162 s on one H100.", "single point with LAK (245 atoms): 641 s on 32 vCPUs (AMD EPYC).", "single point with LAK (245 atoms): 52 s on one H100.", "single point with PBEsol (245 atoms): 184 s on 32 vCPUs (AMD EPYC).", "single point with PBEsol (245 atoms): 23 s on one H100."]}